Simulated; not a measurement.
{"formula": "CaLa2Pd4Sb3", "space_group": "P-4m2", "property": "optical response and colour of a metal", "method": {"name": "r²SCAN", "program": "dft", "known_error": "In our tests on 21 metals, its reflectance near 633 nm missed the measured one by 4 percentage points in the median, but by 19 to 28 in copper, TiN and AuAl₂, and in an earlier test by 38 in VN."}, "notes": ["The spectrum is that of independent particles, without local fields or spin–orbit coupling. The free electrons' damping isn't calculated, but taken as 0.1 eV. The transitions between bands are smeared by 0.1 eV, and their lifetimes, which would smooth peaks and dips, are left out.", "A reflectance is a flat surface's at normal incidence, and the colour is that of its mirror reflection in daylight. They and ε are means over polarisations. The film is free-standing and has that mean ε, and the sunlight is AM1.5G. The sphere is far smaller than the wavelength, and a value for a range is a mean over photon energy.", "r²SCAN misplaces the f levels of La, so the transitions from or to them are unreliable.", "The lowest plasmon is taken as the first energy at which ε₁ rises through zero with an ε₂ under 2, or under 5 if that zero is sharp. The strongest peak of energy loss can lie far higher. Over 8 eV ε₁ often grazes zero, so the plasmon can be many eV wide, and another zero could have counted. Its energy hasn't been tested against measurement."], "values": {"unscreened_plasma_energy_of_free_electrons_eV": 2.57, "least_unscreened_plasma_energy_over_polarisations_eV": 2.24, "polarisation_of_plasmon_and_onset": "across c", "lowest_plasmon_eV": 12.59, "interband_onset_eV": null, "reflectance_percent": {"450 nm": 42, "550 nm": 46, "633 nm": 48, "650 nm": 48}, "permittivity_at_633_nm": {"ε1": 4.0, "ε2": 17}, "interband_ε2": {"0.5 eV": 31, "0.75 eV": 24, "1 eV": 19, "1.25 eV": 17, "1.5 eV": 22, "2 eV": 17, "3 eV": 10, "5 eV": 7.2}, "colour_CIELAB": {"L*": 74, "a*": 0, "b*": 4, "C*": 4}, "sunlight_absorbed_by_an_opaque_piece_percent": 52, "daylight_through_a_10_nm_film_percent": 29, "width_of_hyperbolic_range_eV": 0.0, "absorption_of_a_small_sphere_in_water_um2_per_um3": {"400 to 700 nm": 17, "700 to 1350 nm": 5.3}, "mean_interband_ε2_from_800_to_2500_nm": 22}, "structure": {"cell": {"a": 4.546, "c": 11.384}, "sites": [["Ca", "1a", 0, 0, 0], ["La", "2g", 0, 0.5, 0.2839], ["Pd", "1c", 0.5, 0.5, 0.5], ["Pd", "1d", 0, 0, 0.5], ["Pd", "2g", 0, 0.5, 0.8564], ["Sb", "1b", 0.5, 0.5, 0], ["Sb", "2g", 0, 0.5, 0.6292]], "relaxed_in": "r²SCAN", "starting_structure": "a calculated one from the Alexandria database"}, "ground_state": {"method": "r²SCAN", "program": "dft", "energy_above_hull_meV_per_atom": 91, "magnetic_order": "none"}, "notes_on_the_results": {"notes": ["The free electrons' plasma energy is 2.57 eV (2.7 across c and 2.2 along c). The plasmon is given for light polarised across c, where the crystal conducts best. That polarisation's ε₁ first rises through zero at 0.40 eV, but with an ε₂ of 36 that is too damped to count as a plasmon. The lowest zero that is sharp, or has little loss, is the plasmon at 12.59 eV.", "Up to 8 eV, the mean ε₂ of the transitions between bands has local peaks of 32 at 0.6 eV and 23 at 1.5 eV. For light polarised across c, the ε₂ of the transitions between bands is already over 1 at 0.3 eV, the lowest energy that is looked at, so no onset is given. A clear window, in which it stays under 1 just above the plasmon, is looked for only where the plasmon lies under 5 eV.", "At 633 nm, by axis, ε is 6.2 + 16i across c and −0.31 + 18i along c. Depending on the polarisation, it reflects 46% across c and 53% along c, a contrast of 7 points.", "The absorption of a small sphere of it in water has no strong, clear peak between 0.5 and 5 eV, but rises to 53 μm² per μm³ by 5 eV. The sphere's plasmon needs ε₁ near −3.5 and a small ε₂.", "From 1.56 eV to 3.15 eV, ε₁ is negative for one polarisation and positive for another, and that is the widest of several such stretches. But to count as hyperbolic it has to be larger in size than ε₂ in both, and no such range is 0.05 eV wide. Within that stretch it comes nearest at 1.68 eV, where ε is 9.6 + 16i across c and −7.0 + 24i along c."]}, "run_times": {"this_property": ["r²SCAN single point with independent-particle optics (10 atoms, 256 k-points, 128-point k-mesh for the optics, 191 bands, k·p interpolation between the k-points): 4.5 min on 4 vCPUs (Intel Xeon)."]}}